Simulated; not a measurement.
{"formula": "LiBa4CuO4(CO3)2", "space_group": "I-42m", "property": "band gap under pressure", "method": {"name": "r²SCAN, from cells of slightly less and more volume with the shape and atoms relaxed, at 0 K", "program": "dft", "known_error": "In our tests of r²SCAN on nine mostly stiff crystals without moments, the gap's dE/d ln V was on average 1.0 eV from the measured one and its dE/dP 7 meV per GPa, though a soft crystal's error per GPa can be many times that."}, "notes": ["The remaining notes are on the crystal's structure and ground state.", "In our tests on oxides and fluorides of Cu or Ag that is beyond divalent, the gap in r²SCAN was typically 45 to 65% narrower than HSE06's, which may itself be too wide."], "values": {"gap_slope_with_pressure_meV_per_GPa": 19.1, "gap_slope_with_log_volume_eV": -1.47, "least_direct_gap_slope_with_log_volume_eV": -1.6, "hydrostatic_bulk_modulus_GPa": 76.8}, "structure": {"cell": {"a": 5.761, "c": 15.256}, "sites": [["Li", "2a", 0, 0, 0], ["Ba", "8h", 0, 0.5, 0.1178], ["Cu", "2b", 0, 0, 0.5], ["C", "4e", 0, 0, 0.2262], ["O", "4e", 0, 0, 0.1409], ["O", "8i", 0.1381, 0.1381, 0.2666], ["O", "8i", 0.2269, 0.2269, 0.5015]], "relaxed_in": "r²SCAN", "starting_structure": "a calculated one from the Materials Project"}, "ground_state": {"method": "r²SCAN", "program": "dft", "energy_above_hull_meV_per_atom": 0, "band_gap_eV": 1.43, "magnetic_order": "none"}, "notes_on_the_results": {"notes": ["With 2% less and more volume (steps of 0.02 in ln V), and the shape and atoms relaxed, the pressure changes by +1.61 and −1.46 GPa, which is a bulk modulus of 76.8 GPa. Each 1% of volume changes a by 0.31% and c by 0.37%.", "The r²SCAN gap changes by +30 meV when squeezed and by −29 meV when stretched, so dE/d ln V is −1.47 eV and dE/dP is 19.1 meV per GPa.", "The least direct gap changes by +32 meV when squeezed and by −32 meV when stretched, so its dE/d ln V is −1.60 eV and its dE/dP is 20.9 meV per GPa."]}, "run_times": {"this_property": ["r²SCAN relaxation in a fixed cell, 5 runs (18 atoms, 147 k-points): from 11 s (1 step) to 24 s (4 steps) on 16 vCPUs (AMD EPYC), summing to 83 s.", "r²SCAN single point with band energies, 3 runs (18 atoms, 32 k-points, bands at 33 k-points): 19 to 23 s each on 4 vCPUs (AMD EPYC), summing to 63 s.", "Together these used 26 vCPU-minutes."]}}